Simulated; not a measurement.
{"formula": "MnOAt2", "space_group": "C2/m", "property": "electric field gradients and quadrupole couplings", "method": {"name": "r²SCAN+U+rVV10 (U = 1.7 eV on Mn)", "program": "dft", "known_error": "In our tests on 74 crystals, none a known magnet or with a U, 83 quadrupole couplings lay typically 10% from the measured ones, but small ones can be far off, and in four salts with nearly degenerate d orbitals Fe's Mössbauer splittings were mostly 1.6 to 3 times too large."}, "notes": ["The gradients are for atoms at rest. Vzz is the tensor's principal value of largest size. A coupling is the size of eQVzz/h, for the isotope's tabulated quadrupole moment Q (Stone, IAEA, INDC(NDS)-0833, 2021). A site's number counts its element's sites in the structure's order.", "Spin–orbit coupling is left out, which can move the gradients at and beside At. In our tests it moved some heavy elements' by next to nothing, and Bi's in Bi₂Se₃ by over half.", "We haven't compared a gradient at At1 and At2 with measurement, so the known error doesn't cover it.", "The gradients are those of the magnetic state, whose order, uneven filling of the orbitals or slight distortion can give a site a gradient or an asymmetry that the structure's symmetry forbids. Where it makes a site's atoms differ, the largest is given. An NQR line leaves out the hyperfine field of that order, which would split it.", "The remaining notes are on the crystal's structure and ground state.", "Nearly all the compounds of At from which the hull is built are copies of like elements' compounds, so a missing competing phase is likelier than usual.", "Spin–orbit coupling, left out unless a result names it, is strong in At. In our r²SCAN tests it raised four astatides' formation energies by 0.2 eV per At atom, lowered KAtF₄'s by as much, and narrowed the astatides' gaps by up to 0.9 eV.", "r²SCAN+U+rVV10 can choose the wrong magnetic order, or give one to a crystal that really has none."], "caution": "Some of these results are doubtful; see the notes after them.", "structure": {"cell": {"a": 16.235, "b": 3.449, "c": 8.864, "beta": 105.4}, "sites": [["Mn", "4i", 0.036, 0, 0.2719], ["O", "4i", 0.4918, 0, 0.7473], ["At", "4i", 0.1429, 0, 0.5805], ["At", "4i", 0.1448, 0, 0.0675]], "relaxed_in": "r²SCAN+U+rVV10 (U = 1.7 eV on Mn)", "starting_structure": "a guess, made by putting other elements into another crystal's structure, with its cell estimated from like compounds, by learned potentials and a fit to DFT's volumes"}, "values": {"sites": {"Mn": {"Vzz_1e21_V_per_m2": -14.4, "asymmetry": 0.16, "Vzz_axis": "along b", "isotope": "55Mn", "quadrupole_coupling_size_MHz": 115, "highest_NQR_line_MHz": 34.4}, "O": {"Vzz_1e21_V_per_m2": -7.15, "asymmetry": 0.36, "isotope": "17O", "quadrupole_coupling_size_MHz": 4.43, "highest_NQR_line_MHz": 1.3}, "At1": {"Vzz_1e21_V_per_m2": 109, "asymmetry": 0.91}, "At2": {"Vzz_1e21_V_per_m2": 113, "asymmetry": 0.87}}}, "ground_state": {"method": "r²SCAN+U+rVV10", "program": "dft", "energy_above_hull_meV_per_atom": 288, "magnetic_order": "ferromagnetic", "kind_of_order_is_decided_in_this_method": false}, "notes_on_the_results": {"notes": ["By Löwdin's projections, Mn's d orbitals hold 5.16 electrons, and dxy + dx²−y² − (dxz + dyz)/2 − dz² is +0.19, with z along the axis of Vzz. These counts move charge from anions to cations, so they compare only between sites with like neighbours, and to about 0.03 electron. A positive imbalance makes Vzz more positive, but uneven p orbitals, which aren't counted, often outweigh it.", "At O, At1 and At2, a coarser mesh of k-points may change the gradient by up to a quarter, or by 0.04 × 10²¹ V/m² where it is small.", "Where the asymmetry is near 1, Vzz's sign and axis say little.", "The remaining notes are on the crystal's structure and ground state.", "The magnetic order is undecided, since the lowest states are too close to rank with confidence.", "The electrons with a U may settle in several states, and this is the lowest that a search found in this cell.", "The crystal comes out as a metal with its U, which suits insulators: a U favours moments, and an order of charges or orbitals that would open a gap can be missed.", "Spin–orbit coupling takes the ground state's density of states at the Fermi level from 0.15 to 0.29 per eV per atom."]}, "run_times": {"this_property": ["r²SCAN+U+rVV10 single point with electric field gradients, 2 runs (8 atoms, spin-polarised): 97 s (784 k-points) and 3.1 min (1,875 k-points) on 16 vCPUs (Intel Xeon).", "r²SCAN+U+rVV10 single point (8 atoms, 480 k-points, spin-polarised): 1.8 min on 16 vCPUs (Intel Xeon).", "Together these used 1.7 vCPU-hours."]}}